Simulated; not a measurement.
{"formula": "KReH2Cl8", "space_group": "P-1", "property": "magnetic ordering temperature, exchange couplings and magnons", "method": {"name": "r²SCAN+rVV10 fit to collinear orders' energies, with a classical Monte Carlo", "program": "The DFT code and UppASD 6.0.2", "known_error": "On insulators in our tests, it came within a quarter of the measured ordering temperature for 8 of 17, and was mostly too high."}, "notes": ["These values belong to the calculated collinear order, which may well not be the real one, and another order would have others.", "The couplings are from the energies of collinear orders, with the relaxed crystal held. 14 runs were made, in cells of up to 24 atoms. The k-meshes have 40 to 48 points.", "The magnons are from linear spin-wave theory without anisotropy.", "The Curie–Weiss temperature is much rougher than an ordering temperature, and can have the wrong sign where couplings compete.", "A coupling's neighbours are the number of such pairs that an atom of its first site has, on average.", "With the same couplings, quantum spins S would have mean-field and Curie–Weiss temperatures (S + 1)/S times as large as these classical ones.", "The values leave out spin–orbit coupling.", "The remaining notes are on the crystal's structure and ground state.", "Without a U, the gap in r²SCAN+rVV10 of a compound with moments on an open d shell can be several times too narrow.", "The magnetic orders were compared without spin–orbit coupling, which is strong on Re, and can change which is lowest.", "r²SCAN+rVV10 can choose the wrong magnetic order, or give one to a crystal that really has none."], "caution": "Some of these results are doubtful; see the notes after them.", "structure": {"cell": {"a": 5.95, "b": 6.304, "c": 7.741, "alpha": 72.89, "beta": 80.59, "gamma": 82.08}, "sites": [["K", "1a", 0, 0, 0], ["Re", "1g", 0, 0.5, 0.5], ["H", "2i", 0.3861, 0.1699, 0.2823], ["Cl", "2i", 0.3221, 0.6581, 0.3385], ["Cl", "2i", 0.2057, 0.1444, 0.5566], ["Cl", "2i", 0.0999, 0.5384, 0.7643], ["Cl", "2i", 0.4508, 0.2125, 0.1069]], "relaxed_in": "r²SCAN+rVV10", "starting_structure": "a calculated one from the Alexandria database"}, "values": {"neel_temperature_K": null, "mean_field_temperature_K": 100, "curie_weiss_temperature_K": 92, "model_keeps_the_order": true, "magnon_bandwidth_meV": 51, "fastest_magnon_speed_km_per_s": 4.5, "slowest_magnon_speed_km_per_s": 0.37, "mean_spins_with_what_they_induce_μB": {"Re": 2.0}, "chief_couplings": [{"pair": "Re–Re", "distance_Å": 5.95, "neighbours": 2, "spins": "parallel", "J_meV": 12.3}, {"pair": "Re–Re", "distance_Å": 6.3, "neighbours": 2, "spins": "opposed", "J_meV": -1.3}, {"pair": "Re–Re", "distance_Å": 7.74, "neighbours": 2, "spins": "parallel", "J_meV": -0.1}, {"pair": "Re–Re", "distance_Å": 8.05, "neighbours": 2, "spins": "opposed", "J_meV": 0.8}, {"pair": "Re–Re", "distance_Å": 8.96, "neighbours": 2, "spins": "parallel", "J_meV": 0.16}]}, "ground_state": {"method": "r²SCAN+rVV10", "program": "dft", "energy_above_hull_meV_per_atom": 10, "magnetic_order": "antiferromagnetic", "kind_of_order_is_decided_in_this_method": false}, "notes_on_the_results": {"notes": ["They are fitted to E = −Σ J e·e over pairs of unit vectors, so a positive J favours parallel spins. There are 6 couplings, out to 9.0 Å, which take in those of longer bonds. Of the couplings, 1 is too small to tell from none, and taken as none. The fit misses the energies by 0.01 meV per spin, where those energies span 27 meV per spin.", "All of one atom's couplings add up to: Re +25.8 meV. In such a sum each counts as positive where it favours this order. In the model, parallel spins lie 0.97 meV per spin above this order, with the structure held.", "In the model this order is stable against every small turn, so no spiral, canting or other order lies lower.", "In a classical Monte Carlo (UppASD) it orders at 24 K, against 100 K in mean field. In two directions or three the order has next to no stiffness against a slow twist, since its couplings are weak there, or cancel. The Monte Carlo's figure then rests on what little holds the order together, and on the shape of the sample that was simulated, so it isn't given as a value. Whether and where the real crystal orders would also depend on quantum fluctuations and on the anisotropy, which is left out.", "The remaining notes are on the crystal's structure and ground state.", "The crystal's relaxation moved far from the starting structure.", "The crystal's strongest bonds, judged by their lengths, formed chains before its relaxation, and now form a three-dimensional network.", "The magnetic order is undecided, since the lowest states are too close to rank with confidence.", "The gap depends on the order: in r²SCAN+rVV10 and on the same k-points, another state, with a net moment of 2.0 μB per formula unit, has a gap that is 0.13 eV narrower."]}, "run_times": {"this_property": ["r²SCAN+rVV10 single point, 14 runs (24 atoms, spin-polarised): from 17 s (40 k-points) to 32 s (48 k-points) on 16 vCPUs (Intel Xeon), summing to 5.1 min.", "UppASD, classical Heisenberg Monte Carlo temperature scan with the model's ground state and spin waves (2 spins and 10 couplings per cell, supercells of some thousands of spins): 22 s on 16 vCPUs (Intel Xeon).", "Together these used 88 vCPU-minutes."]}}